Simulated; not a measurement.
{"material": "amorphous SiO₂/largely crystalline HfO₂ with an oxide layer of Ti", "family": "dipole layers between amorphous silica and largely crystalline hafnia", "design": {"dopant": "Ti", "codopant": null, "share": 50}, "added_cations_1e14_per_cm2": {"Ti": 7.26}, "method": "Learned potentials made this structure. NEP89 quenched the two films, and PET-MAD relaxed them, and then, with every mass set to 25 u, melted the middle of the stack at 5000 K, held it at 3200 K for 4.5 ps, cooled it to 1400 K in 9 ps and then to 100 K, and relaxed it. r²SCAN at 500 eV (PAW, Γ point, dipole correction) then relaxed it for up to 12 steps, towards 0.12 eV/Å. Atoms tagged 0 stayed where the potentials put them, and those tagged 2 moved as one body. The undoped stacks' and crystalline oxides' values were calculated beforehand in the DFT code, with the same PAW files. A threshold shift is the vacuum step of a blank, which is the same stack with a layer of HfO₂, less this stack's.", "check_against_measurements": "This method missed its check: for six elements, differences between mean shifts were 0.32 V off, where 0.25 was allowed and predicting no change gives 0.44. That supports a large change's direction, and not its size. The other quantities are unchecked. Measured with Ti alone, in other stacks: about +0.25 V for 1 nm of its oxide (Maeng et al., Applied Physics Letters 96, 082905, 2010).", "limits": "There is no silicon channel, gate metal or fixed charge, and the layer was put at the interface by hand. The potentials have no explicit long-range electrostatics. PET-MAD's energies favour large dipoles more than r²SCAN's do, so it probably exaggerates differences between layers. The slab's free faces can set its gap. The melt's height is fixed by an assumed volume for each oxide, which the added thickness mostly repeats.", "note": "This is one small glass. Its step scatters from glass to glass by 0.6 to 1.2 V, depending on the layer, so only the mean of many is a prediction. A state's shares are as the DFT code divides it among the atoms, and another division would give other shares.", "zero_of_the_shifts": "The blank only adds HfO₂ to HfO₂, which should shift nothing, yet its vacuum step lies 0.26 ± 0.05 V from that of the stack with no layer, for an unknown cause. So the zero of these shifts is unsure by about that much, and those from the blank were mostly more negative than the measured ones. This layer's mean shift is negative from the blank and positive from the stack with no layer, so the calculation doesn't show which way it moves a threshold.", "threshold_shift_of_all_cells_V": {"mean": -0.029, "standard_error": 0.062, "cells": 127, "mean_from_the_stack_with_no_layer": 0.234}, "r2SCAN": {"vacuum_step_hafnia_less_silica_eV": -1.024, "slab_gap_eV": 3.084, "highest_filled_state_shares": {"Si": 0.0, "O": 0.95, "Hf": 0.05, "Ti": 0.0}, "lowest_empty_state_shares": {"Si": 0.0, "O": 0.19, "Hf": 0.01, "Ti": 0.79}, "threshold_shift_V": -0.592, "largest_force_left_eV_per_angstrom": 0.158, "dopants": {"Ti": {"effective_coordination_number": 4.36, "oxygen_bond_angstrom": 1.881, "share_of_its_oxygens_on_Si": 0.45, "share_of_its_oxygens_on_Hf": 0.45}}, "Si_O_Si_bridges": 41, "oxygens_on_one_Si": 14, "O_O_bonds": 0}, "structure_from_the_learned_potentials": {"cell_angstrom": [10.5, 10.5, 29.0], "elements": "Si O Si O O O O O O Si O O O O Si Si O Si O Si O O O O Si O Si Si O O Si O O Si Si Si O O O Si O Si O O O Si Si Si Si O O O O O O O O O O O Si Si O O Si O O Si O O O O Hf O O O O O O O O O O O Hf Hf Hf O Hf O O O O O Hf Hf O O Hf O Hf O O O Hf O O O O Hf Hf O O Hf O O O O Hf Hf O O Hf Hf O O Hf O O Hf O O O Hf Hf O O O Hf O Hf O Hf O O O O O Ti O O O O Ti O Ti Ti O O Ti Ti O O O O Ti O Ti", "tags": "111010101100101011100001100001100000100110101101111001101110001000011100111121222112111212221112212122221211222122212111211211122111122112212222111111111111111111111111", "positions_angstrom": [[6.887, 8.948, 10.815], [0.434, 0.794, 10.867], [3.078, 8.292, 11.986], [9.895, 1.526, 6.316], [4.248, 1.472, 12.095], [2.95, 8.216, 5.594], [3.25, 9.515, 13.031], [3.954, 6.67, 9.019], [7.635, 10.194, 10.107], [0.615, 0.75, 12.547], [7.539, 0.433, 5.548], [5.524, 9.154, 5.519], [1.559, 7.699, 11.848], [8.316, 4.594, 7.96], [0.386, 8.716, 14.556], [4.426, 3.384, 8.842], [1.778, 5.503, 13.771], [7.208, 4.622, 9.165], [2.132, 2.526, 10.45], [0.412, 2.685, 6.859], [1.203, 8.597, 7.505], [1.874, 0.763, 8.484], [1.94, 2.366, 6.443], [7.578, 6.076, 9.816], [8.346, 6.436, 11.208], [10.326, 4.081, 6.294], [7.068, 9.426, 5.989], [8.041, 10.284, 8.589], [0.317, 2.795, 8.488], [5.905, 8.215, 9.792], [3.41, 2.688, 11.425], [9.375, 7.399, 7.54], [2.1, 6.208, 7.088], [9.219, 7.242, 5.922], [4.06, 9.236, 6.249], [2.875, 1.327, 7.294], [2.003, 1.416, 13.139], [3.12, 4.274, 8.514], [8.546, 5.795, 5.597], [6.785, 4.25, 12.107], [8.05, 8.001, 11.397], [1.636, 7.568, 6.316], [1.761, 7.946, 15.021], [5.764, 4.244, 8.489], [7.194, 3.766, 10.58], [6.852, 10.072, 13.36], [8.265, 1.59, 6.425], [4.393, 8.195, 9.252], [0.69, 6.979, 10.699], [4.553, 3.205, 10.421], [6.074, 9.584, 12.026], [0.289, 7.352, 5.389], [3.415, 0.221, 6.25], [9.937, 6.131, 11.265], [3.486, 8.784, 10.472], [9.588, 9.929, 8.253], [7.716, 5.573, 12.436], [5.67, 0.383, 14.111], [0.426, 9.82, 13.324], [7.849, 1.303, 8.003], [10.303, 8.498, 8.303], [2.657, 5.803, 8.563], [1.546, 6.007, 9.728], [7.112, 9.356, 7.621], [8.732, 4.411, 6.416], [4.313, 8.902, 7.8], [8.168, 8.371, 5.388], [1.07, 1.692, 9.572], [5.904, 0.772, 18.092], [0.031, 8.164, 9.835], [4.19, 2.051, 7.939], [7.878, 3.098, 5.923], [4.052, 10.007, 18.129], [7.746, 1.759, 15.525], [9.906, 4.255, 13.831], [8.117, 0.552, 13.159], [0.61, 4.199, 23.611], [2.251, 0.689, 17.928], [4.112, 4.2, 23.611], [0.611, 9.449, 23.612], [9.363, 1.79, 21.602], [0.58, 3.088, 19.658], [9.744, 7.59, 14.233], [7.612, 9.448, 23.611], [5.853, 1.187, 16.048], [3.648, 3.55, 16.283], [5.969, 6.917, 19.378], [4.113, 9.448, 23.611], [2.389, 2.078, 19.469], [5.862, 9.765, 21.792], [5.86, 1.792, 21.602], [9.363, 9.765, 21.791], [7.567, 0.628, 19.984], [5.528, 3.078, 16.979], [0.504, 4.39, 18.06], [2.361, 8.298, 23.182], [4.108, 7.008, 23.549], [2.323, 3.355, 17.77], [9.363, 3.048, 23.184], [9.261, 0.201, 18.188], [4.112, 5.633, 22.081], [7.614, 4.199, 23.612], [7.614, 7.006, 23.552], [4.113, 1.758, 23.559], [9.326, 1.898, 19.357], [2.362, 4.517, 21.793], [2.096, 5.975, 17.507], [0.624, 0.544, 19.897], [9.363, 4.512, 21.789], [5.862, 3.048, 23.185], [9.363, 8.297, 23.183], [4.104, 3.164, 19.657], [0.612, 7.006, 23.556], [4.114, 0.386, 22.086], [2.356, 7.044, 21.598], [4.056, 0.613, 19.931], [0.613, 1.758, 23.557], [4.397, 10.263, 16.26], [7.576, 4.38, 17.508], [0.649, 9.913, 18.139], [2.364, 1.796, 21.604], [10.232, 1.973, 13.178], [9.317, 6.895, 19.524], [2.362, 3.05, 23.186], [0.318, 8.2, 19.099], [7.492, 3.095, 19.161], [2.267, 6.958, 19.269], [5.863, 4.516, 21.794], [5.863, 7.041, 21.6], [5.745, 2.153, 19.575], [6.179, 5.702, 17.861], [8.18, 6.954, 16.127], [4.079, 6.279, 19.85], [7.613, 0.383, 22.084], [0.612, 5.635, 22.082], [9.213, 5.493, 18.129], [5.548, 8.779, 18.747], [7.612, 1.756, 23.554], [0.614, 0.385, 22.085], [9.564, 3.036, 17.647], [7.614, 5.632, 22.082], [9.365, 7.041, 21.6], [5.862, 8.298, 23.182], [2.363, 9.769, 21.794], [7.162, 3.055, 13.087], [2.852, 3.798, 12.496], [7.592, 5.881, 20.082], [3.9, 7.001, 12.555], [8.453, 2.212, 13.967], [1.758, 3.335, 15.239], [10.294, 9.366, 15.976], [2.594, 8.657, 18.301], [7.336, 9.769, 16.648], [9.208, 5.653, 14.882], [5.29, 4.697, 12.57], [3.736, 5.359, 13.287], [1.132, 3.502, 13.659], [7.925, 8.259, 19.089], [7.274, 8.757, 14.17], [3.79, 0.677, 13.62], [7.386, 9.895, 18.47], [4.089, 2.048, 15.054], [0.669, 5.738, 19.848], [3.76, 5.316, 15.235], [0.198, 5.537, 15.987], [1.874, 6.191, 15.508], [8.012, 4.496, 15.558], [8.375, 8.562, 15.592]]}, "structure_after_r2SCAN": {"cell_angstrom": [10.5, 10.5, 29.0], "elements": "Si O Si O O O O O O Si O O O O Si Si O Si O Si O O O O Si O Si Si O O Si O O Si Si Si O O O Si O Si O O O Si Si Si Si O O O O O O O O O O O Si Si O O Si O O Si O O O O Hf O O O O O O O O O O O Hf Hf Hf O Hf O O O O O Hf Hf O O Hf O Hf O O O Hf O O O O Hf Hf O O Hf O O O O Hf Hf O O Hf Hf O O Hf O O Hf O O O Hf Hf O O O Hf O Hf O Hf O O O O O Ti O O O O Ti O Ti Ti O O Ti Ti O O O O Ti O Ti", "tags": "111010101100101011100001100001100000100110101101111001101110001000011100111121222112111212221112212122221211222122212111211211122111122112212222111111111111111111111111", "positions_angstrom": [[6.844, 8.923, 10.767], [0.284, 0.902, 10.838], [3.016, 8.241, 11.935], [9.895, 1.526, 6.316], [3.967, 1.327, 12.134], [2.95, 8.216, 5.594], [3.024, 9.461, 12.996], [3.954, 6.67, 9.019], [7.676, 10.143, 10.113], [0.346, 0.784, 12.519], [7.539, 0.433, 5.548], [5.524, 9.154, 5.519], [1.51, 7.639, 11.806], [8.316, 4.594, 7.96], [0.095, 8.607, 14.293], [4.426, 3.384, 8.842], [1.779, 5.524, 13.469], [7.208, 4.599, 9.151], [2.1, 2.53, 10.428], [0.412, 2.685, 6.859], [1.203, 8.597, 7.505], [1.874, 0.763, 8.484], [1.94, 2.366, 6.443], [7.499, 6.049, 9.832], [8.283, 6.398, 11.21], [10.326, 4.081, 6.294], [7.068, 9.426, 5.989], [8.041, 10.284, 8.589], [0.317, 2.795, 8.488], [5.904, 8.19, 9.716], [3.389, 2.614, 11.396], [9.375, 7.399, 7.54], [2.1, 6.208, 7.088], [9.219, 7.242, 5.922], [4.06, 9.236, 6.249], [2.875, 1.327, 7.294], [1.682, 1.48, 13.195], [3.12, 4.274, 8.514], [8.546, 5.795, 5.597], [6.798, 4.108, 12.052], [7.925, 7.944, 11.445], [1.636, 7.568, 6.316], [1.432, 7.812, 14.794], [5.764, 4.244, 8.489], [7.25, 3.697, 10.523], [6.403, 9.823, 13.341], [8.265, 1.59, 6.425], [4.377, 8.195, 9.242], [0.64, 6.94, 10.656], [4.571, 3.078, 10.405], [5.903, 9.631, 11.839], [0.289, 7.352, 5.389], [3.415, 0.221, 6.25], [9.868, 6.107, 11.179], [3.448, 8.781, 10.442], [9.588, 9.929, 8.253], [7.737, 5.443, 12.435], [5.362, 0.37, 13.957], [0.219, 9.788, 13.146], [7.849, 1.303, 8.003], [10.303, 8.498, 8.303], [2.657, 5.803, 8.563], [1.51, 5.983, 9.691], [7.112, 9.356, 7.621], [8.732, 4.411, 6.416], [4.313, 8.902, 7.8], [8.168, 8.371, 5.388], [1.04, 1.704, 9.556], [5.335, 0.324, 17.751], [0.007, 8.167, 9.834], [4.19, 2.051, 7.939], [7.878, 3.098, 5.923], [3.532, 9.591, 17.627], [7.176, 1.942, 15.61], [10.002, 4.447, 13.432], [7.847, 0.086, 13.563], [0.128, 3.702, 23.172], [1.735, 0.206, 17.508], [3.63, 3.702, 23.172], [0.129, 8.951, 23.173], [8.881, 1.293, 21.163], [0.098, 2.63, 19.265], [9.391, 7.588, 13.851], [7.129, 8.95, 23.172], [5.349, 1.064, 15.881], [3.362, 3.638, 16.347], [5.541, 6.439, 18.859], [3.631, 8.95, 23.173], [1.916, 1.559, 19.09], [5.38, 9.268, 21.353], [5.378, 1.295, 21.163], [8.881, 9.267, 21.352], [7.041, 0.146, 19.554], [5.115, 2.786, 17.072], [0.109, 3.872, 17.661], [1.879, 7.8, 22.744], [3.626, 6.51, 23.11], [1.927, 2.858, 17.48], [8.88, 2.551, 22.745], [8.786, -0.3, 17.873], [3.63, 5.135, 21.642], [7.132, 3.701, 23.173], [7.132, 6.509, 23.113], [3.631, 1.261, 23.12], [8.882, 1.416, 18.954], [1.879, 4.02, 21.354], [1.976, 5.421, 17.171], [0.173, 0.082, 19.507], [8.881, 4.015, 21.35], [5.38, 2.55, 22.746], [8.881, 7.8, 22.744], [3.612, 2.681, 19.399], [0.13, 6.509, 23.117], [3.631, -0.112, 21.647], [1.874, 6.546, 21.159], [3.52, 0.085, 19.473], [0.131, 1.26, 23.119], [3.765, 10.191, 15.732], [7.22, 3.774, 16.994], [0.169, 9.433, 17.752], [1.882, 1.298, 21.165], [9.824, 1.851, 13.225], [8.841, 6.392, 19.057], [1.88, 2.552, 22.748], [-0.13, 7.691, 18.678], [7.151, 2.627, 18.787], [1.833, 6.51, 18.907], [5.381, 4.018, 21.355], [5.381, 6.544, 21.161], [5.302, 1.78, 19.166], [5.838, 5.235, 17.343], [7.942, 6.852, 15.832], [3.659, 5.808, 19.409], [7.131, -0.115, 21.646], [0.129, 5.137, 21.643], [8.784, 4.944, 17.7], [5.074, 8.307, 18.149], [7.13, 1.259, 23.115], [0.131, -0.112, 21.646], [9.232, 2.508, 17.173], [7.132, 5.135, 21.644], [8.883, 6.543, 21.161], [5.38, 7.8, 22.743], [1.881, 9.272, 21.356], [7.14, 2.767, 12.875], [2.882, 3.759, 12.44], [7.117, 5.405, 19.636], [3.922, 6.995, 12.454], [8.112, 1.841, 14.013], [1.465, 3.688, 15.206], [9.936, 9.214, 15.689], [2.16, 8.164, 17.856], [6.901, 9.61, 16.252], [8.964, 5.609, 14.51], [5.337, 4.604, 12.52], [3.762, 5.332, 13.204], [1.079, 3.636, 13.498], [7.431, 7.781, 18.67], [6.598, 8.37, 13.982], [3.377, 0.598, 13.714], [6.853, 9.435, 18.08], [3.775, 2.169, 14.997], [0.233, 5.261, 19.39], [3.663, 5.278, 15.065], [-0.111, 5.679, 15.703], [1.626, 6.022, 15.266], [7.901, 4.329, 15.129], [7.98, 8.419, 15.203]]}, "run_times": ["melt and quench of 2 cells with the learned potential PET-MAD, 64 runs (168 atoms): 2,288 to 5,323 s each on 4 vCPUs (AMD EPYC, Intel Xeon).", "r²SCAN relaxation, 128 runs (168 atoms): 71 to 881 s each on 16 vCPUs (AMD EPYC, Intel Xeon).", "HSE06 single point, 4 runs (168 atoms): 429 to 846 s each on 16 vCPUs (AMD EPYC, Intel Xeon)."]}